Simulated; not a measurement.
{"formula": "Hf3GeO8", "space_group": "P-43m", "property": "point defect", "of": {"defect": "Cr on Hf's site"}, "method": {"name": "HSE06 supercell at one k-point, with the atoms held where r²SCAN left them after a search in PBEsol, and corrected for its size", "program": "VASP 6.6.1, with our DFT code for the band gap and the permittivities, and pydefect 0.10.1 for the correction", "known_error": "Twelve levels of V to Ni in five semiconductors, none an oxide or halide, lay 0.2 eV too near the valence band on average and up to 0.75."}, "notes": ["VASP then ran HSE06 on seven of the defect's structures and on the perfect cell, with the atoms held. Those are the states that were stable in r²SCAN or might become so, with any other spin that lay lowest in PBEsol but that neither of the two could hold, and the hybrid hasn't tested any other charge. The valence-band top is the perfect cell's highest level, moved by r²SCAN's step from its k-point to the true top, and the gap of 6.1 eV is HSE06's by our DFT code. These values leave out spin–orbit coupling, which hardly changes the ground state's gap.", "Only the nearest neighbours are listed, so longer bonds may be left out.", "The remaining notes are on the crystal's structure and ground state.", "The gap in r²SCAN is typically 20 to 30% too narrow, by our tests."], "caution": "Some of these results are doubtful; see the notes after them.", "structure": {"cell": {"a": 5.036}, "sites": [["Hf", "3c", 0, 0.5, 0.5], ["Ge", "1a", 0, 0, 0], ["O", "4e", 0.2043, 0.2043, 0.2043], ["O", "4e", 0.6997, 0.6997, 0.6997]], "relaxed_in": "r²SCAN", "starting_structure": "a calculated one from the Alexandria database"}, "values": {"host_band_gap_eV": 6.1, "stable_charges": [2, 1, 0, -1, -2, -4], "transition_levels": [{"charges": "+2/+1", "above_valence_band_eV": 0.52, "below_conduction_band_eV": 5.58}, {"charges": "+1/0", "above_valence_band_eV": 1.2, "below_conduction_band_eV": 4.91}, {"charges": "0/-1", "above_valence_band_eV": 1.79, "below_conduction_band_eV": 4.32}, {"charges": "-1/-2", "above_valence_band_eV": 4.12, "below_conduction_band_eV": 1.98}, {"charges": "-2/-4", "above_valence_band_eV": 5.57, "below_conduction_band_eV": 0.54}]}, "ground_state": {"method": "r²SCAN", "program": "our DFT code", "energy_above_hull_meV_per_atom": 13, "magnetic_order": "none"}, "notes_on_the_results": {"notes": ["Charges from +2 to −4 were calculated, in a supercell of 96 atoms whose images lie 10.1 Å apart. There, at one mean-value k-point, away from Γ, VASP relaxed 41 defect structures with PBEsol, and then, with r²SCAN, the best at each charge that the defect held. A relaxation stops, often at its first step in the second functional, once it is predicted to gain under 4 meV more in the first or 8 meV in the second, and that gain is counted. One that runs out of steps may have up to 50 meV left. The size correction (after Kumagai and Oba) uses a static permittivity of 19.7.", "As the Fermi level rises through the gap, the defect's charge goes from +2 to +1, then 0, then −1, then −2, then −4. (+2/+1) lies 0.52 eV above the valence-band top and 5.58 eV below the conduction-band bottom. (+1/0) lies 1.20 eV above the valence-band top and 4.91 eV below the conduction-band bottom. (0/−1) lies 1.79 eV above the valence-band top and 4.32 eV below the conduction-band bottom. (−1/−2) lies 4.12 eV above the valence-band top and 1.98 eV below the conduction-band bottom. (−2/−4) lies 5.57 eV above the valence-band top and 0.54 eV below the conduction-band bottom. It takes more than one electron at once (negative U), and there the charge −3 lies 0.89 eV higher.", "Counting from the valence-band top, the study from r²SCAN's energies, in the same gap, has (+2/+1) at 0.96 eV; (+1/0) at 1.71 eV; (0/−1) at 2.25 eV; (−1/−2) at 4.42 eV; (−2/−4) at 5.59 eV.", "At a charge of +2, it has 4 O at 1.70 Å, where Hf had 8 O at 2.08 to 2.34 Å (of which 4 O are now 2.59 to 2.66 Å away). At a charge of +1, with one unpaired electron and 81% of the atoms' spin on one Cr, it has 6 O at 1.80 to 2.53 Å, where Hf had 8 O at 2.08 to 2.34 Å (of which 2 O are now 2.57 to 2.61 Å away). At a charge of 0, with two unpaired electrons and 94% of the atoms' spin on one Cr, it has 8 O at 1.89 to 2.52 Å, where Hf had 8 O at 2.08 to 2.34 Å. At a charge of −1, with three unpaired electrons and 96% of the atoms' spin on one Cr, it has 6 O at 1.97 to 2.13 Å, where Hf had 8 O at 2.08 to 2.34 Å (of which 2 O are now 2.85 Å away), and lies 0.3 Å off the site. At a charge of −2, with four unpaired electrons and 96% of the atoms' spin on one Cr, it has 6 O at 2.01 to 2.52 Å, where Hf had 8 O at 2.08 to 2.34 Å (of which 2 O are now 2.60 to 2.84 Å away), and lies 0.3 Å off the site.", "At a charge of +2, HSE06 leaves a force of 1.1 eV/Å, net of any in the perfect cell, on an atom, so that state might gain up to some tenths of an eV by relaxing.", "At a charge of +2 at least one starting structure didn't settle, or rearranged the whole cell, and is left out. Where Cr has a partly filled d or f shell, its levels are less sure, since its structures and spins come from semilocal functionals, and a hybrid too can misplace such a shell.", "HSE06 often makes so wide a gap too narrow, by a few tenths of an eV or, in the widest, by over 2 eV, so levels may lie further from one edge or both than is given, and one just inside the true gap may be missed.", "Another form of this crystal is 1 meV per atom lower, so this one may be unstable to a distortion that this supercell can't hold."]}, "run_times": {"this_property": ["Our DFT code, r²SCAN single point (12 atoms, 5×5×5 k-mesh): 7 s on 4 vCPUs (AMD EPYC).", "Our DFT code, HSE06 single point with band energies (12 atoms, 54 k-points, bands at 1 k-point): 20 s on 16 vCPUs (AMD EPYC).", "Our DFT code, r²SCAN single point with band energies (12 atoms, 128 k-points, bands at 4 k-points): 7 s on 4 vCPUs (AMD EPYC).", "Our DFT code, r²SCAN DFPT Γ-point phonons, permittivity and Born charges with their ground state (12 atoms, 5×5×5 k-mesh, further k-points of its own for the field's response): 22 s on 16 vCPUs (AMD EPYC).", "pydefect, finite-size charge corrections, 45 runs: 2 to 4 s each on 4 vCPUs, summing to 1.9 min.", "Its runs, timed or not, include those on the perfect crystal, and the semilocal search for the defect's structures."]}}